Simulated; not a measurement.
{"series": "on bare Mo(110): a precursor of Al dissociates at its bond to Me", "what_changes": "the rest of the precursor", "about": "These values are gathered from the members' own records, and the series may have further members that aren't given here. A pair of members is compared in the methods that have both. The methods disagree on it if two put it in opposite orders, each by more than any stated margin, and it's otherwise too close to tell if one is within that margin. Signs are counted likewise. A percentage is null where the mean size is within the margin. Agreement between methods doesn't show that they're right.", "quantities": [{"quantity": "the reaction energy, in eV", "methods_and_checks": ["Plane-wave PAW DFT on slabs in the DFT code, with no zero-point terms. A learned potential proposed the structures, r²SCAN+rVV10 converged them, and any other method is a single point on those. This sort of step missed our check against measurements. Against 10 barriers from the gas to the dissociation of H₂, CH₄ and NH₃ on elemental metals, derived from experiments, r²SCAN+rVV10 was off by 0.34 eV on average (55% of their mean size), and too low in 9. Of 24 differences over 0.3 eV between those cases, r²SCAN+rVV10 had the right sign in 24, and was off by 0.26 eV (35%) on average. Most of the references are for a rigid face, where ours relaxes. That of H₂ on Ru is on the way in from the gas, where ours is a later saddle. No precursor was checked. RPBE has no dispersion term, so can put a state that dispersion binds, as it does a large adsorbed molecule, far too high. The methods' agreement is therefore also counted without it."], "members": [{"member": "AlMe₂(OiPr) monomer", "note": "Its own record lists a doubt.", "r²SCAN+rVV10": -3.45, "rev-vdW-DF2": -3.05, "RPBE": -1.33}, {"member": "AlMe₃ monomer", "r²SCAN+rVV10": -2.7, "rev-vdW-DF2": -2.39, "RPBE": -1.15}], "agreement": {"margin": 0.03, "all methods but RPBE": {"on_each_member's_sign": {"agree": 2, "disagree": 0}, "on_each_pair's_order": {"agree": 1, "disagree": 0}}, "all methods": {"on_each_member's_sign": {"agree": 2, "disagree": 0}, "on_each_pair's_order": {"agree": 1, "disagree": 0}}, "rev-vdW-DF2 against r²SCAN+rVV10": {"on_each_member's_sign": {"agree": 2, "disagree": 0}, "on_each_pair's_order": {"agree": 1, "disagree": 0}, "mean_difference": 0.355, "mean_absolute_difference_as_percent_of_the_mean_size": 11.5, "mean_absolute_difference_in_changes_between_members_as_percent_of_their_mean_size": 12.0}, "RPBE against r²SCAN+rVV10": {"on_each_member's_sign": {"agree": 2, "disagree": 0}, "on_each_pair's_order": {"agree": 1, "disagree": 0}, "mean_difference": 1.84, "mean_absolute_difference_as_percent_of_the_mean_size": 59.7, "mean_absolute_difference_in_changes_between_members_as_percent_of_their_mean_size": 76.0}}}]}